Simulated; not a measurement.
{"formula": "TlV4O8", "space_group": "Cm", "property": "relaxed structure and formation energy", "method": {"name": "r²SCAN+U (U = 1 eV on V)", "program": "our DFT code", "known_error": "On oxides and halides with a U in our tests, it missed measured formation enthalpies by 0.03 eV per atom and volumes by 1% on average. Its competing phases and elements may have used any of our builds. Put on one zero, their energies agreed within 0.13 meV per atom in nine of ten, but about one magnetic run in fifty ended in another state."}, "notes": ["A learned potential took the relaxation's first steps, and DFT finished it. No distortion of lower symmetry was looked for, except any that an order of spins or orbitals brings, so the crystal may be unstable against one.", "The values with spin–orbit coupling rest on a further run, with no atom moved and the spins started along c. All the others leave it out. In our tests on six compounds, our DFT code and VASP differed by 0.01 eV per atom on average in the coupling's effect on the formation energy.", "The hull is built from a list of measured and predicted phases of these elements, in the same method. Most of those were relaxed by a learned potential and then loosely by DFT, which in a few left the potential's cell as it was.", "The energies of the metals with a U, and of O₂, F₂ and Cl₂, each have a shift that is fitted to measured formation enthalpies.", "A label such as V1 counts that element's sites, in the structure's order.", "The formation energy is relative to hcp Tl, V's fitted energy and O₂'s fitted energy.", "In our tests on oxides, the gap in r²SCAN with a U missed measured ones by 0.5 eV on average, and was about as often too wide as too narrow.", "r²SCAN+U can choose the wrong magnetic order, or give one to a crystal that really has none."], "caution": "Some of these results are doubtful; see the notes after them.", "structure": {"cell": {"a": 13.935, "b": 3.034, "c": 9.821, "beta": 134.46}, "sites": [["Tl", "2a", 0, 0, 0], ["V", "2a", 0.1547, 0, 0.8076], ["V", "2a", 0.3392, 0, 0.4928], ["V", "2a", 0.6542, 0, 0.492], ["V", "2a", 0.8389, 0, 0.1724], ["O", "2a", 0.0313, 0, 0.3555], ["O", "2a", 0.2905, 0, 0.6263], ["O", "2a", 0.3333, 0, 0.2958], ["O", "2a", 0.3437, 0, 0.0452], ["O", "2a", 0.659, 0, 0.6839], ["O", "2a", 0.6608, 0, 0.9553], ["O", "2a", 0.7005, 0, 0.3522], ["O", "2a", 0.9584, 0, 0.6258]], "relaxed_in": "r²SCAN+U (U = 1 eV on V)", "before_relaxation": {"source": "a calculated one from the Alexandria database", "space_group": "Cm", "cell": {"a": 14.163, "b": 3.081, "c": 10.011, "beta": 134.37}, "sites": [["Tl", "2a", 0, 0, 0], ["V", "2a", 0.1522, 0, 0.8098], ["V", "2a", 0.336, 0, 0.4876], ["V", "2a", 0.6564, 0, 0.4987], ["V", "2a", 0.8412, 0, 0.1735], ["O", "2a", 0.0326, 0, 0.3604], ["O", "2a", 0.2901, 0, 0.6271], ["O", "2a", 0.3335, 0, 0.2953], ["O", "2a", 0.345, 0, 0.0476], ["O", "2a", 0.6597, 0, 0.6862], ["O", "2a", 0.6604, 0, 0.9585], ["O", "2a", 0.6996, 0, 0.353], ["O", "2a", 0.9553, 0, 0.6219]]}}, "values": {"formation_energy_eV_per_atom": -2.321, "energy_above_hull_meV_per_atom": 2, "band_gap_eV": 0.42, "gap_is_direct": false, "least_direct_gap_eV": 0.54, "density_g_per_cm3": 6.01, "volume_Å3_per_atom": 11.4, "magnetic_order": "ferromagnetic", "kind_of_order_is_decided_in_this_method": true, "net_moment_μB_per_formula_unit": 5.0, "formation_energy_with_spin_orbit_eV_per_atom": -2.308, "band_gap_with_spin_orbit_eV": 0.41, "dimensions_of_bonding": 3, "is_polar": true, "nearest_neighbours_Å": {"V–O": 1.81, "Tl–O": 2.92}, "neighbours": {"Tl": "12 O at 2.92 to 3.40 Å and 2 Tl at 3.03 Å", "V1": "6 O at 1.94 to 2.06 Å [VO₆ octahedron, angles 79 to 101°]", "V2, V3 and V4": "6 O at 1.81 to 2.05 Å [VO₆ octahedron, uneven bonds, angles 80 to 104°]", "O1, O3, O5 and O8": "3 V at 1.84 to 1.98 Å and 1 Tl at 3.20 to 3.40 Å", "O2, O4 and O7": "3 V at 1.85 to 2.05 Å and 2 Tl at 2.92 to 3.05 Å", "O6": "3 V (1 at 1.81 and 2 at 2.06 Å) and 2 Tl at 2.98 Å"}, "shortest_distances_of_other_pairs_Å": {"V–V": 2.97, "Tl–V": 3.64}, "lowest_mixture_of_other_formulas": [{"formula": "V5O9", "space_group": "P1", "share_of_atoms": 0.673, "formation_energy_eV_per_atom": -2.499, "structure_is_from": "the Materials Project"}, {"formula": "Tl4V2O7", "space_group": "P-3m1", "share_of_atoms": 0.25, "formation_energy_eV_per_atom": -1.791, "structure_is_from": "the Materials Project"}, {"formula": "V3O5", "space_group": "P-1", "share_of_atoms": 0.077, "formation_energy_eV_per_atom": -2.519}], "energy_above_that_mixture_meV_per_atom": 2}, "notes_on_the_results": {"notes": ["Through its 12 O, Tl shares faces with 2 Tl and 4 V, edges with 8 V, and corners with 8 V. Through its 6 O, each V shares a face with 1 Tl, edges with 2 Tl and 4 V, and corners with 2 Tl and 4 V (V–O–V 127 to 130°).", "No other structure of this formula was found to lie lower.", "Occupations of the d shells' natural orbitals, out of 1 for each spin, with U = 1 eV on V: V1, majority 0.94, 0.88, 0.29, 0.24, 0.17 and minority 0.24, 0.21, 0.11, 0.09, 0.07; V2, majority 0.98, 0.38, 0.30, 0.25, 0.23 and minority 0.31, 0.27, 0.17, 0.16, 0.09; V3, majority 0.97, 0.38, 0.37, 0.28, 0.22 and minority 0.30, 0.26, 0.15 × 2, 0.09; V4, majority 0.98, 0.38, 0.30, 0.26, 0.22 and minority 0.31, 0.28, 0.17, 0.16, 0.09.", "The electrons with a U may settle in several states, and this is the lowest that a search found in this cell.", "The band gap is indirect, from a point near k = (1, 0.3, 0) to the zone-boundary point k = (0, 0, 0.5). Both edges of the gap belong to the majority spin. The least direct gap within one spin lies at a point near k = (0, 0.39, 0.5). Here k is in the reciprocal axes of the conventional cell.", "Spin–orbit coupling changes the gap by at most a third, and on average narrows the direct gaps by under a third of the least one, so the bands are taken not to be inverted by it."]}, "run_times": {"relaxation_and_ground_state": ["The learned potential PET-OMat, first guess at the structure, which DFT may not use (13 atoms): 13 s on 4 vCPUs (AMD EPYC).", "Our DFT code, r²SCAN+U single point, 5 runs (13 atoms, spin-polarised): from 18 s (81 k-points) to 2.1 min (320 k-points) on 4 vCPUs, summing to 3.4 min.", "Our DFT code, r²SCAN+U single point, 2 runs (spin-polarised, light settings): 12 s (13 atoms, 160 k-points) and 41 s (52 atoms, 40 k-points) on 16 vCPUs (AMD EPYC).", "Our DFT code, r²SCAN+U search for the lowest filling of the orbitals, 2 runs (13 atoms, 24 k-points, spin-polarised, light settings): 17 to 89 s each on 4 vCPUs (Intel Xeon).", "Our DFT code, r²SCAN+U relaxation, 2 runs (spin-polarised): 2.2 min (13 atoms, 135 k-points, 11 steps) and 8.6 min (26 atoms, 64 k-points, 13 steps) on 4 vCPUs (Intel Xeon).", "Our DFT code, r²SCAN+U relaxation, 5 runs (spin-polarised): from 41 s (13 atoms, 300 k-points, 2 steps) to 2.4 min (52 atoms, 40 k-points, 12 steps) on 16 vCPUs, summing to 6.9 min.", "Our DFT code, r²SCAN+U single point, 11 runs (13 atoms, light settings): from 11 s (135 k-points) to 46 s (135 k-points, spin-polarised) on 4 vCPUs (Intel Xeon), summing to 6.2 min.", "Our DFT code, r²SCAN+U single point, 26 runs (26 atoms, spin-polarised, light settings): from 11 s (80 k-points) to 56 s (72 k-points) on 16 vCPUs, summing to 12 min.", "Our DFT code, r²SCAN+U relaxation, 4 runs (spin-polarised): from 77 s (26 atoms, 160 k-points, 2 steps) to 5.4 min (26 atoms, 72 k-points, 12 steps) on 16 vCPUs (Intel Xeon), summing to 13 min.", "Our DFT code, r²SCAN+U single point with band energies, 4 runs (13 atoms, spin-polarised): from 11 s (81 k-points, bands at 18 k-points) to 75 s (320 k-points, bands at 215 k-points) on 4 vCPUs, summing to 3.2 min.", "Our DFT code, r²SCAN+U+SOC single point with band energies, 2 runs (13 atoms, 81 k-points): 89 s (bands at 18 k-points) and 6.8 min (with a search for the band edges over many further k-points) on 16 vCPUs (AMD EPYC).", "Together these used 12 vCPU-hours."]}}